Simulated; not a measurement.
{"series": "recombinative desorption, as the cover of the other sites changes (reaction: H* + H* → H₂(g); crystal: Si; face: (001)-2×1; a guest atom: with one Ga atom in the nearest like top site that isn't bonded to the site; at the two atoms of one dimer (Si–H and Si–H))", "what_changes": "the cover of the other sites", "about": "These values are gathered from the members' own records, and the series may have further members that aren't given here. A pair of members is compared in the methods that have both. The methods disagree on it if two put it in opposite orders, each by more than any stated margin, and it's otherwise too close to tell if one is within that margin. Signs are counted likewise. A percentage is null where the mean size is within the margin. Agreement between methods doesn't show that they're right.", "quantities": [{"quantity": "the barrier from the lowest earlier minimum on the surface to the saddle, in eV", "methods_and_checks": ["Plane-wave PAW DFT on slabs in the DFT code, with no zero-point terms. A learned potential proposed the structures, r²SCAN+rVV10 converged them, and any other method is a single point on those. This sort of step missed our check against measurements. Against 6 measured barriers to the desorption of H₂ from Si, Ge and diamond, and of HCl and HBr from Ge, with zero-point terms added and the lowest of our mechanisms for each, r²SCAN+rVV10 was off by 0.33 eV on average (15% of their mean size), and too high in 4. On the same structures the error was 0.34 eV (15%) in HSE06-D3(BJ), 0.43 eV (19%) in rev-vdW-DF2, 0.49 eV (21%) in RPBE. Of 8 differences over 0.3 eV between those cases, r²SCAN+rVV10 had the right sign in 8, and was off by 0.63 eV (39%) on average. Most of the references rest on desorption peaks with an assumed prefactor, and are uncertain by about 15%. The largest misses, on diamond, are each for one mechanism. RPBE has no dispersion term, so can put a state that dispersion binds, as it does a large adsorbed molecule, far too high. The methods' agreement is therefore also counted without it."], "members": [{"member": "H", "r²SCAN+rVV10": 2.67, "HSE06-D3(BJ)": 2.63, "rev-vdW-DF2": 2.5, "RPBE": 2.52}, {"member": "none", "r²SCAN+rVV10": 2.57, "HSE06-D3(BJ)": 2.53, "rev-vdW-DF2": 2.4, "RPBE": 2.41}], "agreement": {"margin": 0.03, "all methods but RPBE": {"on_each_member's_sign": {"agree": 2, "disagree": 0}, "on_each_pair's_order": {"agree": 1, "disagree": 0}}, "all methods": {"on_each_member's_sign": {"agree": 2, "disagree": 0}, "on_each_pair's_order": {"agree": 1, "disagree": 0}}, "HSE06-D3(BJ) against r²SCAN+rVV10": {"on_each_member's_sign": {"agree": 2, "disagree": 0}, "on_each_pair's_order": {"agree": 1, "disagree": 0}, "mean_difference": -0.04, "mean_absolute_difference_as_percent_of_the_mean_size": 1.5, "mean_absolute_difference_in_changes_between_members_as_percent_of_their_mean_size": 0.0}, "rev-vdW-DF2 against r²SCAN+rVV10": {"on_each_member's_sign": {"agree": 2, "disagree": 0}, "on_each_pair's_order": {"agree": 1, "disagree": 0}, "mean_difference": -0.17, "mean_absolute_difference_as_percent_of_the_mean_size": 6.5, "mean_absolute_difference_in_changes_between_members_as_percent_of_their_mean_size": 0.0}, "RPBE against r²SCAN+rVV10": {"on_each_member's_sign": {"agree": 2, "disagree": 0}, "on_each_pair's_order": {"agree": 1, "disagree": 0}, "mean_difference": -0.155, "mean_absolute_difference_as_percent_of_the_mean_size": 5.9, "mean_absolute_difference_in_changes_between_members_as_percent_of_their_mean_size": 10.0}}}, {"quantity": "the largest rise on the whole way from the reactants to the products, any desorption included, in eV", "methods_and_checks": ["Plane-wave PAW DFT on slabs in the DFT code, with no zero-point terms. A learned potential proposed the structures, r²SCAN+rVV10 converged them, and any other method is a single point on those. This sort of step missed our check against measurements. Against 6 measured barriers to the desorption of H₂ from Si, Ge and diamond, and of HCl and HBr from Ge, with zero-point terms added and the lowest of our mechanisms for each, r²SCAN+rVV10 was off by 0.33 eV on average (15% of their mean size), and too high in 4. On the same structures the error was 0.34 eV (15%) in HSE06-D3(BJ), 0.43 eV (19%) in rev-vdW-DF2, 0.49 eV (21%) in RPBE. Of 8 differences over 0.3 eV between those cases, r²SCAN+rVV10 had the right sign in 8, and was off by 0.63 eV (39%) on average. Most of the references rest on desorption peaks with an assumed prefactor, and are uncertain by about 15%. The largest misses, on diamond, are each for one mechanism. RPBE has no dispersion term, so can put a state that dispersion binds, as it does a large adsorbed molecule, far too high. The methods' agreement is therefore also counted without it."], "members": [{"member": "H", "r²SCAN+rVV10": 2.67, "HSE06-D3(BJ)": 2.63, "rev-vdW-DF2": 2.5, "RPBE": 2.52}, {"member": "none", "r²SCAN+rVV10": 2.57, "HSE06-D3(BJ)": 2.53, "rev-vdW-DF2": 2.4, "RPBE": 2.41}], "agreement": {"margin": 0.03, "all methods but RPBE": {"on_each_member's_sign": {"agree": 2, "disagree": 0}, "on_each_pair's_order": {"agree": 1, "disagree": 0}}, "all methods": {"on_each_member's_sign": {"agree": 2, "disagree": 0}, "on_each_pair's_order": {"agree": 1, "disagree": 0}}, "HSE06-D3(BJ) against r²SCAN+rVV10": {"on_each_member's_sign": {"agree": 2, "disagree": 0}, "on_each_pair's_order": {"agree": 1, "disagree": 0}, "mean_difference": -0.04, "mean_absolute_difference_as_percent_of_the_mean_size": 1.5, "mean_absolute_difference_in_changes_between_members_as_percent_of_their_mean_size": 0.0}, "rev-vdW-DF2 against r²SCAN+rVV10": {"on_each_member's_sign": {"agree": 2, "disagree": 0}, "on_each_pair's_order": {"agree": 1, "disagree": 0}, "mean_difference": -0.17, "mean_absolute_difference_as_percent_of_the_mean_size": 6.5, "mean_absolute_difference_in_changes_between_members_as_percent_of_their_mean_size": 0.0}, "RPBE against r²SCAN+rVV10": {"on_each_member's_sign": {"agree": 2, "disagree": 0}, "on_each_pair's_order": {"agree": 1, "disagree": 0}, "mean_difference": -0.155, "mean_absolute_difference_as_percent_of_the_mean_size": 5.9, "mean_absolute_difference_in_changes_between_members_as_percent_of_their_mean_size": 10.0}}}, {"quantity": "the reaction energy, in eV", "methods_and_checks": ["Plane-wave PAW DFT on slabs in the DFT code, with no zero-point terms. A learned potential proposed the structures, r²SCAN+rVV10 converged them, and any other method is a single point on those. This sort of step missed our check against measurements. Against 6 measured barriers to the desorption of H₂ from Si, Ge and diamond, and of HCl and HBr from Ge, with zero-point terms added and the lowest of our mechanisms for each, r²SCAN+rVV10 was off by 0.33 eV on average (15% of their mean size), and too high in 4. On the same structures the error was 0.34 eV (15%) in HSE06-D3(BJ), 0.43 eV (19%) in rev-vdW-DF2, 0.49 eV (21%) in RPBE. Of 8 differences over 0.3 eV between those cases, r²SCAN+rVV10 had the right sign in 8, and was off by 0.63 eV (39%) on average. Most of the references rest on desorption peaks with an assumed prefactor, and are uncertain by about 15%. The largest misses, on diamond, are each for one mechanism. RPBE has no dispersion term, so can put a state that dispersion binds, as it does a large adsorbed molecule, far too high. The methods' agreement is therefore also counted without it."], "members": [{"member": "H", "r²SCAN+rVV10": 2.17, "HSE06-D3(BJ)": 2.15, "rev-vdW-DF2": 1.91, "RPBE": 1.79}, {"member": "none", "r²SCAN+rVV10": 2.1, "HSE06-D3(BJ)": 2.06, "rev-vdW-DF2": 1.82, "RPBE": 1.69}], "agreement": {"margin": 0.03, "all methods but RPBE": {"on_each_member's_sign": {"agree": 2, "disagree": 0}, "on_each_pair's_order": {"agree": 1, "disagree": 0}}, "all methods": {"on_each_member's_sign": {"agree": 2, "disagree": 0}, "on_each_pair's_order": {"agree": 1, "disagree": 0}}, "HSE06-D3(BJ) against r²SCAN+rVV10": {"on_each_member's_sign": {"agree": 2, "disagree": 0}, "on_each_pair's_order": {"agree": 1, "disagree": 0}, "mean_difference": -0.03, "mean_absolute_difference_as_percent_of_the_mean_size": 1.4, "mean_absolute_difference_in_changes_between_members_as_percent_of_their_mean_size": 28.6}, "rev-vdW-DF2 against r²SCAN+rVV10": {"on_each_member's_sign": {"agree": 2, "disagree": 0}, "on_each_pair's_order": {"agree": 1, "disagree": 0}, "mean_difference": -0.27, "mean_absolute_difference_as_percent_of_the_mean_size": 12.6, "mean_absolute_difference_in_changes_between_members_as_percent_of_their_mean_size": 28.6}, "RPBE against r²SCAN+rVV10": {"on_each_member's_sign": {"agree": 2, "disagree": 0}, "on_each_pair's_order": {"agree": 1, "disagree": 0}, "mean_difference": -0.395, "mean_absolute_difference_as_percent_of_the_mean_size": 18.5, "mean_absolute_difference_in_changes_between_members_as_percent_of_their_mean_size": 42.9}}}]}